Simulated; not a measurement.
{"material": "amorphous Y₀.₆Ga₀.₄O₀.₉₁N₀.₃₉ on 4H-SiC", "family": "amorphous insulators on GaN and silicon carbide", "design": {"channel": "4H-SiC", "host": "Y", "guest": "Ga", "share": 0.4, "nitrogen": 0.3}, "what": "one periodic stack of amorphous Y₀.₆Ga₀.₄O₀.₉₁N₀.₃₉ and 4H-SiC(0001), with two interfaces", "formula": "Ga18Y27C120H24N21O48Si120", "method": "Quenched from the melt with the learned potential PET-MAD, and partly relaxed in r²SCAN with the channel's inner planes held. The barriers use this stack's line-up, HSE06 edges for the channel, and dielectric-dependent PBE0 edges for the vibrating glass. The channel is two mirrored halves, whose backs are capped with hydrogen and face each other across a gap.", "check_against_measurements": {"summary": "Barriers for holes were compared with 18 photoemission values from three groups, mostly of simple oxides on GaN. A change of insulator within one group's values was 0.63 eV off, against 1.03 eV for predicting no change, but among the metal oxides alone it was hardly better than predicting no change. Barriers for electrons failed the same check (1.6 eV off, no better than no change), and oxynitrides, the interface's own dipole and the other properties are unchecked.", "properties": {"barrier for holes": {"bar": "missed, with an error in a change of 0.63 eV, where 0.5 was allowed and predicting no change gives 1.03", "least_change_taken_as_resolved": "0.65 eV"}}, "failed": {"barrier for electrons": "an error in a change of 1.63 eV, against a bar of 0.50 and 1.60 for predicting no change"}}, "known_limit": "Against 12 measured cases on GaN and SiC, ten of this method's conduction edges were within about 0.8 eV, as often high as low. MgO's was about 3 eV too low, and that of an oxide of Al and Ti 1.5 eV too high. So a change in the barrier for electrons between insulators was no better than predicting none.", "caveats": ["By our own rule, a cell is partly crystallised if its cations' strongest Bragg peak is over half a perfect crystal's. Glassy ones have 0.15 to 0.4 of it, and some lie between.", "The hybrid's gaps of these glasses can miss those of real films by about 2 eV either way. Silica's is 9.9 eV against a measured 8.9 (Afanas'ev and Stesmans, 2000), and MgO's barriers on GaN are 2.3 eV for holes and 0.1 for electrons, against a measured 1.2 and 2.8 (Supardan and colleagues, 2019)."], "quench_ps": 13.8, "partly_crystallised": false, "strongest_bragg_peak_of_the_cations": 0.169, "barriers_ev": {"electrons": -1.028, "holes": 1.7}, "r2scan_gap_at_one_k_point_ev": 1.272, "largest_force_left_ev_angstrom": 0.072, "structure_from_learned_potential": {"lattice_angstrom": [[9.228, 5.328, 0.0], [-9.228, 5.328, 0.0], [0.0, 0.0, 45.967]], "sites_fractional": [["Si", 0.0046, 0.5034, 0.5976], ["Si", 0.163, 0.8365, 0.5984], ["Si", 0.9992, 0.0014, 0.5946], ["Si", 0.1651, 0.3315, 0.5969], ["Si", 0.337, 0.673, 0.5951], ["Si", 0.3367, 0.1691, 0.594], ["Si", 0.5014, 0.504, 0.5964], ["Si", 0.6657, 0.8376, 0.5978], ["Si", 0.5067, 0.0068, 0.595], ["Si", 0.6699, 0.3382, 0.5984], ["Si", 0.8287, 0.6757, 0.5989], ["Si", 0.8357, 0.1712, 0.597], ["C", 0.1673, 0.6713, 0.5833], ["C", 0.3341, 0.0002, 0.5825], ["C", 0.1681, 0.1684, 0.5818], ["C", 0.3321, 0.5007, 0.5831], ["C", 0.5026, 0.8384, 0.5818], ["C", 0.5041, 0.3372, 0.5829], ["C", 0.6643, 0.6709, 0.5825], ["C", 0.833, 0.0034, 0.5829], ["C", 0.6716, 0.1744, 0.5826], ["C", 0.8356, 0.5055, 0.5849], ["C", 0.9988, 0.8349, 0.5826], ["C", 0.0016, 0.3361, 0.5829], ["Si", 0.1662, 0.6677, 0.5419], ["Si", 0.3328, 0.9991, 0.5415], ["Si", 0.1667, 0.1671, 0.5411], ["Si", 0.333, 0.4999, 0.5418], ["Si", 0.5007, 0.834, 0.5413], ["Si", 0.5016, 0.3344, 0.5416], ["Si", 0.6664, 0.6677, 0.5419], ["Si", 0.8327, 0.0001, 0.5417], ["Si", 0.6679, 0.1687, 0.5416], ["Si", 0.8336, 0.5009, 0.5427], ["Si", 0.9996, 0.8329, 0.5418], ["Si", 0.0001, 0.3339, 0.5418], ["C", 0.1667, 0.5, 0.5278], ["C", 0.3333, 0.8333, 0.5278], ["C", 0.1667, 1.0, 0.5278], ["C", 0.3333, 0.3333, 0.5278], ["C", 0.5, 0.6667, 0.5278], ["C", 0.5, 0.1667, 0.5278], ["C", 0.6667, 0.5, 0.5278], ["C", 0.8333, 0.8333, 0.5278], ["C", 0.6667, 1.0, 0.5278], ["C", 0.8333, 0.3333, 0.5278], ["C", 0.0, 0.6667, 0.5278], ["C", 0.0, 0.1667, 0.5278], ["Si", 0.1667, 0.5, 0.4866], ["Si", 0.3333, 0.8333, 0.4866], ["Si", 0.1667, 1.0, 0.4866], ["Si", 0.3333, 0.3333, 0.4866], ["Si", 0.5, 0.6667, 0.4866], ["Si", 0.5, 0.1667, 0.4866], ["Si", 0.6667, 0.5, 0.4866], ["Si", 0.8333, 0.8333, 0.4866], ["Si", 0.6667, 1.0, 0.4866], ["Si", 0.8333, 0.3333, 0.4866], ["Si", 0.0, 0.6667, 0.4866], ["Si", 0.0, 0.1667, 0.4866], ["C", 0.1667, 0.6667, 0.4729], ["C", 0.3333, 0.0, 0.4729], ["C", 0.1667, 0.1667, 0.4729], ["C", 0.3333, 0.5, 0.4729], ["C", 0.5, 0.8333, 0.4729], ["C", 0.5, 0.3333, 0.4729], ["C", 0.6667, 0.6667, 0.4729], ["C", 0.8333, 0.0, 0.4729], ["C", 0.6667, 0.1667, 0.4729], ["C", 0.8333, 0.5, 0.4729], ["C", 0.0, 0.8333, 0.4729], ["C", 0.0, 0.3333, 0.4729], ["Si", 0.1667, 0.6667, 0.4318], ["Si", 0.3333, 0.0, 0.4318], ["Si", 0.1667, 0.1667, 0.4318], ["Si", 0.3333, 0.5, 0.4318], ["Si", 0.5, 0.8333, 0.4318], ["Si", 0.5, 0.3333, 0.4318], ["Si", 0.6667, 0.6667, 0.4318], ["Si", 0.8333, 0.0, 0.4318], ["Si", 0.6667, 0.1667, 0.4318], ["Si", 0.8333, 0.5, 0.4318], ["Si", 0.0, 0.8333, 0.4318], ["Si", 0.0, 0.3333, 0.4318], ["C", 1.0, 0.5, 0.4183], ["C", 0.1667, 0.8333, 0.4183], ["C", 0.0, 0.0, 0.4183], ["C", 0.1667, 0.3333, 0.4183], ["C", 0.3333, 0.6667, 0.4183], ["C", 0.3333, 0.1667, 0.4183], ["C", 0.5, 0.5, 0.4183], ["C", 0.6667, 0.8333, 0.4183], ["C", 0.5, 1.0, 0.4183], ["C", 0.6667, 0.3333, 0.4183], ["C", 0.8333, 0.6667, 0.4183], ["C", 0.8333, 0.1667, 0.4183], ["Si", 1.0, 0.5, 0.3771], ["Si", 0.1667, 0.8333, 0.3771], ["Si", 0.0, 0.0, 0.3771], ["Si", 0.1667, 0.3333, 0.3771], ["Si", 0.3333, 0.6667, 0.3771], ["Si", 0.3333, 0.1667, 0.3771], ["Si", 0.5, 0.5, 0.3771], ["Si", 0.6667, 0.8333, 0.3771], ["Si", 0.5, 1.0, 0.3771], ["Si", 0.6667, 0.3333, 0.3771], ["Si", 0.8333, 0.6667, 0.3771], ["Si", 0.8333, 0.1667, 0.3771], ["C", 0.1667, 0.6667, 0.3634], ["C", 0.3333, 0.0, 0.3634], ["C", 0.1667, 0.1667, 0.3634], ["C", 0.3333, 0.5, 0.3634], ["C", 0.5, 0.8333, 0.3634], ["C", 0.5, 0.3333, 0.3634], ["C", 0.6667, 0.6667, 0.3634], ["C", 0.8333, 0.0, 0.3634], ["C", 0.6667, 0.1667, 0.3634], ["C", 0.8333, 0.5, 0.3634], ["C", 0.0, 0.8333, 0.3634], ["C", 0.0, 0.3333, 0.3634], ["H", 0.1667, 0.6667, 0.3401], ["H", 0.3333, 0.0, 0.3401], ["H", 0.1667, 0.1667, 0.3401], ["H", 0.3333, 0.5, 0.3401], ["H", 0.5, 0.8333, 0.3401], ["H", 0.5, 0.3333, 0.3401], ["H", 0.6667, 0.6667, 0.3401], ["H", 0.8333, 0.0, 0.3401], ["H", 0.6667, 0.1667, 0.3401], ["H", 0.8333, 0.5, 0.3401], ["H", 0.0, 0.8333, 0.3401], ["H", 0.0, 0.3333, 0.3401], ["Si", 0.0017, 0.5045, 0.9985], ["Si", 0.1618, 0.8339, 0.0002], ["Si", 0.9985, 0.0026, 0.0019], ["Si", 0.1674, 0.3329, 0.0002], ["Si", 0.3346, 0.6674, 0.9995], ["Si", 0.3301, 0.164, 0.0038], ["Si", 0.4991, 0.5018, 0.0013], ["Si", 0.6634, 0.8356, 0.0022], ["Si", 0.4965, 0.9999, 0.9972], ["Si", 0.6658, 0.3344, 0.001], ["Si", 0.8319, 0.6698, 0.9972], ["Si", 0.8341, 0.1716, 0.9965], ["C", 0.1669, 0.6685, 0.013], ["C", 0.3318, 0.9976, 0.0144], ["C", 0.1642, 0.1665, 0.0152], ["C", 0.333, 0.5017, 0.0142], ["C", 0.4972, 0.8352, 0.0137], ["C", 0.4992, 0.3341, 0.0144], ["C", 0.667, 0.6688, 0.0138], ["C", 0.8325, 0.0052, 0.0131], ["C", 0.6655, 0.1659, 0.0122], ["C", 0.8338, 0.5038, 0.0124], ["C", 0.9964, 0.8342, 0.0138], ["C", 0.9988, 0.3353, 0.0127], ["Si", 0.1667, 0.6666, 0.0543], ["Si", 0.3334, 0.9988, 0.055], ["Si", 0.1657, 0.1665, 0.0556], ["Si", 0.3331, 0.5008, 0.0549], ["Si", 0.4989, 0.8336, 0.0546], ["Si", 0.5004, 0.3337, 0.0553], ["Si", 0.6672, 0.6671, 0.0548], ["Si", 0.8334, 0.0019, 0.0547], ["Si", 0.6668, 0.166, 0.0539], ["Si", 0.8341, 0.5012, 0.0541], ["Si", 0.9991, 0.833, 0.0547], ["Si", 0.9991, 0.3336, 0.054], ["C", 0.1667, 0.5, 0.0684], ["C", 0.3333, 0.8333, 0.0684], ["C", 0.1667, 1.0, 0.0684], ["C", 0.3333, 0.3333, 0.0684], ["C", 0.5, 0.6667, 0.0684], ["C", 0.5, 0.1667, 0.0684], ["C", 0.6667, 0.5, 0.0684], ["C", 0.8333, 0.8333, 0.0684], ["C", 0.6667, 1.0, 0.0684], ["C", 0.8333, 0.3333, 0.0684], ["C", 0.0, 0.6667, 0.0684], ["C", 0.0, 0.1667, 0.0684], ["Si", 0.1667, 0.5, 0.1096], ["Si", 0.3333, 0.8333, 0.1096], ["Si", 0.1667, 1.0, 0.1096], ["Si", 0.3333, 0.3333, 0.1096], ["Si", 0.5, 0.6667, 0.1096], ["Si", 0.5, 0.1667, 0.1096], ["Si", 0.6667, 0.5, 0.1096], ["Si", 0.8333, 0.8333, 0.1096], ["Si", 0.6667, 1.0, 0.1096], ["Si", 0.8333, 0.3333, 0.1096], ["Si", 0.0, 0.6667, 0.1096], ["Si", 0.0, 0.1667, 0.1096], ["C", 0.1667, 0.6667, 0.1233], ["C", 0.3333, 0.0, 0.1233], ["C", 0.1667, 0.1667, 0.1233], ["C", 0.3333, 0.5, 0.1233], ["C", 0.5, 0.8333, 0.1233], ["C", 0.5, 0.3333, 0.1233], ["C", 0.6667, 0.6667, 0.1233], ["C", 0.8333, 0.0, 0.1233], ["C", 0.6667, 0.1667, 0.1233], ["C", 0.8333, 0.5, 0.1233], ["C", 0.0, 0.8333, 0.1233], ["C", 0.0, 0.3333, 0.1233], ["Si", 0.1667, 0.6667, 0.1643], ["Si", 0.3333, 0.0, 0.1643], ["Si", 0.1667, 0.1667, 0.1643], ["Si", 0.3333, 0.5, 0.1643], ["Si", 0.5, 0.8333, 0.1643], ["Si", 0.5, 0.3333, 0.1643], ["Si", 0.6667, 0.6667, 0.1643], ["Si", 0.8333, 0.0, 0.1643], ["Si", 0.6667, 0.1667, 0.1643], ["Si", 0.8333, 0.5, 0.1643], ["Si", 0.0, 0.8333, 0.1643], ["Si", 0.0, 0.3333, 0.1643], ["C", 1.0, 0.5, 0.1779], ["C", 0.1667, 0.8333, 0.1779], ["C", 0.0, 0.0, 0.1779], ["C", 0.1667, 0.3333, 0.1779], ["C", 0.3333, 0.6667, 0.1779], ["C", 0.3333, 0.1667, 0.1779], ["C", 0.5, 0.5, 0.1779], ["C", 0.6667, 0.8333, 0.1779], ["C", 0.5, 1.0, 0.1779], ["C", 0.6667, 0.3333, 0.1779], ["C", 0.8333, 0.6667, 0.1779], ["C", 0.8333, 0.1667, 0.1779], ["Si", 1.0, 0.5, 0.2191], ["Si", 0.1667, 0.8333, 0.2191], ["Si", 0.0, 0.0, 0.2191], ["Si", 0.1667, 0.3333, 0.2191], ["Si", 0.3333, 0.6667, 0.2191], ["Si", 0.3333, 0.1667, 0.2191], ["Si", 0.5, 0.5, 0.2191], ["Si", 0.6667, 0.8333, 0.2191], ["Si", 0.5, 1.0, 0.2191], ["Si", 0.6667, 0.3333, 0.2191], ["Si", 0.8333, 0.6667, 0.2191], ["Si", 0.8333, 0.1667, 0.2191], ["C", 0.1667, 0.6667, 0.2328], ["C", 0.3333, 0.0, 0.2328], ["C", 0.1667, 0.1667, 0.2328], ["C", 0.3333, 0.5, 0.2328], ["C", 0.5, 0.8333, 0.2328], ["C", 0.5, 0.3333, 0.2328], ["C", 0.6667, 0.6667, 0.2328], ["C", 0.8333, 0.0, 0.2328], ["C", 0.6667, 0.1667, 0.2328], ["C", 0.8333, 0.5, 0.2328], ["C", 0.0, 0.8333, 0.2328], ["C", 0.0, 0.3333, 0.2328], ["H", 0.1667, 0.6667, 0.2561], ["H", 0.3333, 0.0, 0.2561], ["H", 0.1667, 0.1667, 0.2561], ["H", 0.3333, 0.5, 0.2561], ["H", 0.5, 0.8333, 0.2561], ["H", 0.5, 0.3333, 0.2561], ["H", 0.6667, 0.6667, 0.2561], ["H", 0.8333, 0.0, 0.2561], ["H", 0.6667, 0.1667, 0.2561], ["H", 0.8333, 0.5, 0.2561], ["H", 0.0, 0.8333, 0.2561], ["H", 0.0, 0.3333, 0.2561], ["O", 0.8383, 0.1741, 0.6329], ["N", 0.7333, 0.3182, 0.7179], ["O", 0.3764, 0.471, 0.6823], ["O", 0.0158, 0.5039, 0.6336], ["O", 0.1401, 0.9277, 0.7404], ["N", 0.1738, 0.3292, 0.9639], ["Y", 0.2317, 0.642, 0.7303], ["Ga", 0.306, 0.1405, 0.8829], ["N", 0.5852, 0.7873, 0.7807], ["Y", 0.3526, 0.8646, 0.6571], ["O", 0.6165, 0.7475, 0.7142], ["N", 0.8345, 0.6815, 0.9596], ["Ga", 0.3148, 0.8251, 0.947], ["O", 0.664, 0.5037, 0.6845], ["N", 0.3366, 0.6656, 0.9609], ["N", 0.3494, 0.5264, 0.751], ["O", 0.4117, 0.3275, 0.7998], ["Ga", 0.33, 0.4544, 0.8881], ["O", 0.8241, 0.3991, 0.7817], ["Y", 0.6952, 0.1005, 0.8414], ["Y", 0.0624, 0.1753, 0.8326], ["O", 0.618, 0.2738, 0.8367], ["O", 0.4987, 0.4993, 0.6319], ["Ga", 0.1716, 0.491, 0.9479], ["Y", 0.6589, 0.4203, 0.8765], ["Y", 0.3352, 0.6963, 0.7971], ["O", 0.8113, 0.4257, 0.9109], ["Y", 0.009, 0.4795, 0.8142], ["N", 0.8126, 0.6857, 0.6351], ["N", 0.2348, 0.4483, 0.8141], ["Ga", 0.9313, 0.4303, 0.7108], ["O", 0.4844, 0.9471, 0.8151], ["O", 0.1525, 0.3175, 0.6327], ["Y", 0.0477, 0.8093, 0.8415], ["O", 0.8971, 0.6318, 0.8125], ["O", 0.3815, 0.8576, 0.754], ["O", 0.3371, 0.1674, 0.6297], ["O", 0.3437, 0.6841, 0.6304], ["O", 0.792, 0.0854, 0.6915], ["Y", 0.8613, 0.5525, 0.6573], ["Y", 0.3539, 0.8194, 0.8716], ["Ga", 0.5541, 0.9584, 0.7747], ["O", 0.2883, 0.99, 0.8586], ["Y", 0.9752, 0.1324, 0.6638], ["O", 0.3215, 0.1566, 0.9685], ["Y", 0.5227, 0.66, 0.9341], ["O", 0.4351, 0.66, 0.8838], ["Ga", 0.7666, 0.8754, 0.798], ["O", 0.4963, 0.2232, 0.8977], ["N", 0.8223, 0.9531, 0.8349], ["O", 0.5022, 0.4997, 0.9658], ["O", 0.9228, 0.2705, 0.8368], ["O", 0.5872, 0.5419, 0.8419], ["Ga", 0.8298, 0.3495, 0.946], ["Y", 0.706, 0.7685, 0.8691], ["O", 0.745, 0.0866, 0.7625], ["Y", 0.6542, 0.0164, 0.9281], ["Ga", 0.7265, 0.2487, 0.756], ["O", 0.1972, 0.1451, 0.68], ["Ga", 0.1705, 0.0197, 0.6483], ["N", 0.6802, 0.5565, 0.7562], ["Y", 0.6285, 0.6822, 0.6647], ["O", 0.4395, 0.2887, 0.7199], ["N", 0.1599, 0.8473, 0.6366], ["O", 0.5114, 0.4828, 0.9062], ["N", 0.2783, 0.2905, 0.8626], ["Ga", 0.1756, 0.0034, 0.9468], ["O", 0.1673, 0.4199, 0.9093], ["Y", 0.4473, 0.3261, 0.6646], ["O", 0.8923, 0.886, 0.7674], ["Y", 0.6597, 0.4518, 0.8014], ["O", 0.1482, 0.2067, 0.7603], ["N", 0.8335, 0.1777, 0.9574], ["O", 0.5286, 0.1466, 0.7704], ["Y", 0.3886, 0.1053, 0.815], ["N", 0.1764, 0.0943, 0.9134], ["O", 0.999, 0.0052, 0.9647], ["Ga", 0.3877, 0.4266, 0.8326], ["N", 0.9887, 0.6404, 0.7136], ["O", 0.0074, 0.0103, 0.6305], ["O", 0.6587, 0.8431, 0.633], ["O", 0.6712, 0.3373, 0.6355], ["N", 0.1538, 0.8341, 0.9626], ["Y", 0.6728, 0.1595, 0.6652], ["N", 0.4873, 0.9904, 0.9597], ["Ga", 0.8276, 0.8409, 0.9462], ["Y", 0.0432, 0.191, 0.9299], ["O", 0.8715, 0.6959, 0.8777], ["O", 0.6636, 0.8394, 0.9664], ["O", 0.3002, 0.706, 0.6884], ["Y", 0.9373, 0.6687, 0.7638], ["O", 0.4549, 0.0587, 0.6863], ["Y", 0.9786, 0.6604, 0.9253], ["N", 0.745, 0.8686, 0.9132], ["O", 0.6645, 0.3355, 0.965], ["O", 0.5867, 0.988, 0.8803], ["O", 0.9255, 0.9141, 0.695], ["N", 0.1421, 0.0139, 0.8107], ["Y", 0.3862, 0.0641, 0.7294], ["O", 0.1211, 0.6193, 0.7754], ["N", 0.0824, 0.401, 0.7041], ["O", 0.2231, 0.7672, 0.9101], ["N", 0.0056, 0.5085, 0.9601], ["Ga", 0.2821, 0.381, 0.7792], ["Y", 0.2122, 0.5089, 0.6605], ["Ga", 0.0925, 0.0191, 0.7721], ["O", 0.5267, 0.0208, 0.6303], ["Ga", 0.6398, 0.4363, 0.7227], ["O", 0.183, 0.6953, 0.8369], ["Y", 0.7855, 0.9513, 0.7267], ["Ga", 0.5585, 0.6439, 0.7496], ["Y", 0.4784, 0.3117, 0.9392], ["Y", 0.2481, 0.3279, 0.7169], ["Ga", 0.0199, 0.826, 0.7073]]}, "structure_after_r2scan": {"lattice_angstrom": [[9.228, 5.328, 0.0], [-9.228, 5.328, 0.0], [0.0, 0.0, 45.967]], "sites_fractional": [["Si", 0.0055, 0.5006, 0.5973], ["Si", 0.163, 0.834, 0.5979], ["Si", 0.9988, 0.9994, 0.5944], ["Si", 0.1644, 0.3288, 0.5962], ["Si", 0.3364, 0.6705, 0.5948], ["Si", 0.3355, 0.1668, 0.594], ["Si", 0.5007, 0.5014, 0.5965], ["Si", 0.6651, 0.8346, 0.5976], ["Si", 0.5052, 0.0037, 0.5947], ["Si", 0.6688, 0.3344, 0.5981], ["Si", 0.8294, 0.6723, 0.5983], ["Si", 0.8352, 0.1687, 0.5964], ["C", 0.1672, 0.6691, 0.5831], ["C", 0.3337, 0.9986, 0.5825], ["C", 0.1675, 0.1661, 0.5817], ["C", 0.3321, 0.4989, 0.5831], ["C", 0.5022, 0.8361, 0.5818], ["C", 0.5032, 0.3351, 0.5831], ["C", 0.6643, 0.6684, 0.5826], ["C", 0.8325, 0.0009, 0.5829], ["C", 0.6703, 0.1712, 0.5826], ["C", 0.8356, 0.5026, 0.585], ["C", 0.9986, 0.8332, 0.5825], ["C", 0.0009, 0.3337, 0.5826], ["Si", 0.1663, 0.6674, 0.5418], ["Si", 0.3328, 0.9988, 0.5414], ["Si", 0.1666, 0.1667, 0.541], ["Si", 0.333, 0.4996, 0.5417], ["Si", 0.5007, 0.8336, 0.5412], ["Si", 0.5014, 0.334, 0.5416], ["Si", 0.6663, 0.6672, 0.5418], ["Si", 0.8327, 0.9997, 0.5416], ["Si", 0.6677, 0.1681, 0.5415], ["Si", 0.8336, 0.5004, 0.5426], ["Si", 0.9996, 0.8327, 0.5416], ["Si", 0.0, 0.3334, 0.5416], ["C", 0.1667, 0.5, 0.5278], ["C", 0.3333, 0.8333, 0.5278], ["C", 0.1667, 1.0, 0.5278], ["C", 0.3333, 0.3333, 0.5278], ["C", 0.5, 0.6667, 0.5278], ["C", 0.5, 0.1667, 0.5278], ["C", 0.6667, 0.5, 0.5278], ["C", 0.8333, 0.8333, 0.5278], ["C", 0.6667, 1.0, 0.5278], ["C", 0.8333, 0.3333, 0.5278], ["C", 0.0, 0.6667, 0.5278], ["C", 0.0, 0.1667, 0.5278], ["Si", 0.1667, 0.5, 0.4866], ["Si", 0.3333, 0.8333, 0.4866], ["Si", 0.1667, 1.0, 0.4866], ["Si", 0.3333, 0.3333, 0.4866], ["Si", 0.5, 0.6667, 0.4866], ["Si", 0.5, 0.1667, 0.4866], ["Si", 0.6667, 0.5, 0.4866], ["Si", 0.8333, 0.8333, 0.4866], ["Si", 0.6667, 1.0, 0.4866], ["Si", 0.8333, 0.3333, 0.4866], ["Si", 0.0, 0.6667, 0.4866], ["Si", 0.0, 0.1667, 0.4866], ["C", 0.1667, 0.6667, 0.4729], ["C", 0.3333, 0.0, 0.4729], ["C", 0.1667, 0.1667, 0.4729], ["C", 0.3333, 0.5, 0.4729], ["C", 0.5, 0.8333, 0.4729], ["C", 0.5, 0.3333, 0.4729], ["C", 0.6667, 0.6667, 0.4729], ["C", 0.8333, 0.0, 0.4729], ["C", 0.6667, 0.1667, 0.4729], ["C", 0.8333, 0.5, 0.4729], ["C", 0.0, 0.8333, 0.4729], ["C", 0.0, 0.3333, 0.4729], ["Si", 0.1667, 0.6667, 0.4318], ["Si", 0.3333, 0.0, 0.4318], ["Si", 0.1667, 0.1667, 0.4318], ["Si", 0.3333, 0.5, 0.4318], ["Si", 0.5, 0.8333, 0.4318], ["Si", 0.5, 0.3333, 0.4318], ["Si", 0.6667, 0.6667, 0.4318], ["Si", 0.8333, 0.0, 0.4318], ["Si", 0.6667, 0.1667, 0.4318], ["Si", 0.8333, 0.5, 0.4318], ["Si", 0.0, 0.8333, 0.4318], ["Si", 0.0, 0.3333, 0.4318], ["C", 1.0, 0.5, 0.4183], ["C", 0.1667, 0.8333, 0.4183], ["C", 0.0, 0.0, 0.4183], ["C", 0.1667, 0.3333, 0.4183], ["C", 0.3333, 0.6667, 0.4183], ["C", 0.3333, 0.1667, 0.4183], ["C", 0.5, 0.5, 0.4183], ["C", 0.6667, 0.8333, 0.4183], ["C", 0.5, 1.0, 0.4183], ["C", 0.6667, 0.3333, 0.4183], ["C", 0.8333, 0.6667, 0.4183], ["C", 0.8333, 0.1667, 0.4183], ["Si", 1.0, 0.5, 0.3771], ["Si", 0.1667, 0.8333, 0.3771], ["Si", 0.0, 0.0, 0.3771], ["Si", 0.1667, 0.3333, 0.3771], ["Si", 0.3333, 0.6667, 0.3771], ["Si", 0.3333, 0.1667, 0.3771], ["Si", 0.5, 0.5, 0.3771], ["Si", 0.6667, 0.8333, 0.3771], ["Si", 0.5, 1.0, 0.3771], ["Si", 0.6667, 0.3333, 0.3771], ["Si", 0.8333, 0.6667, 0.3771], ["Si", 0.8333, 0.1667, 0.3771], ["C", 0.1667, 0.6667, 0.3634], ["C", 0.3333, 0.0, 0.3634], ["C", 0.1667, 0.1667, 0.3634], ["C", 0.3333, 0.5, 0.3634], ["C", 0.5, 0.8333, 0.3634], ["C", 0.5, 0.3333, 0.3634], ["C", 0.6667, 0.6667, 0.3634], ["C", 0.8333, 0.0, 0.3634], ["C", 0.6667, 0.1667, 0.3634], ["C", 0.8333, 0.5, 0.3634], ["C", 0.0, 0.8333, 0.3634], ["C", 0.0, 0.3333, 0.3634], ["H", 0.1667, 0.6667, 0.3401], ["H", 0.3333, 0.0, 0.3401], ["H", 0.1667, 0.1667, 0.3401], ["H", 0.3333, 0.5, 0.3401], ["H", 0.5, 0.8333, 0.3401], ["H", 0.5, 0.3333, 0.3401], ["H", 0.6667, 0.6667, 0.3401], ["H", 0.8333, 0.0, 0.3401], ["H", 0.6667, 0.1667, 0.3401], ["H", 0.8333, 0.5, 0.3401], ["H", 0.0, 0.8333, 0.3401], ["H", 0.0, 0.3333, 0.3401], ["Si", 0.002, 0.5016, 0.9986], ["Si", 0.1617, 0.831, 0.0001], ["Si", 0.9984, 0.9994, 0.0017], ["Si", 0.1667, 0.3295, 0.0002], ["Si", 0.3351, 0.6643, 0.9995], ["Si", 0.3294, 0.1615, 0.0027], ["Si", 0.4987, 0.4986, 0.0012], ["Si", 0.6628, 0.8322, 0.0018], ["Si", 0.4964, 0.9975, 0.9973], ["Si", 0.6675, 0.332, 0.0015], ["Si", 0.8317, 0.6667, 0.9972], ["Si", 0.8339, 0.1673, 0.9967], ["C", 0.1674, 0.6661, 0.0129], ["C", 0.3315, 0.9962, 0.0139], ["C", 0.1643, 0.1637, 0.0148], ["C", 0.3328, 0.4985, 0.0141], ["C", 0.4976, 0.8329, 0.0135], ["C", 0.4991, 0.3309, 0.0139], ["C", 0.6663, 0.6659, 0.0136], ["C", 0.8321, 0.0012, 0.0129], ["C", 0.6659, 0.1634, 0.0123], ["C", 0.8345, 0.5016, 0.0126], ["C", 0.9965, 0.8316, 0.0136], ["C", 0.9985, 0.3326, 0.0127], ["Si", 0.1668, 0.6663, 0.0543], ["Si", 0.3333, 0.9987, 0.0548], ["Si", 0.1659, 0.166, 0.0554], ["Si", 0.3331, 0.5003, 0.0549], ["Si", 0.4989, 0.8331, 0.0546], ["Si", 0.4999, 0.3329, 0.0551], ["Si", 0.667, 0.6665, 0.0547], ["Si", 0.8333, 0.0011, 0.0546], ["Si", 0.6667, 0.1653, 0.0541], ["Si", 0.8342, 0.501, 0.0542], ["Si", 0.9991, 0.8326, 0.0547], ["Si", 0.999, 0.333, 0.0541], ["C", 0.1667, 0.5, 0.0684], ["C", 0.3333, 0.8333, 0.0684], ["C", 0.1667, 1.0, 0.0684], ["C", 0.3333, 0.3333, 0.0684], ["C", 0.5, 0.6667, 0.0684], ["C", 0.5, 0.1667, 0.0684], ["C", 0.6667, 0.5, 0.0684], ["C", 0.8333, 0.8333, 0.0684], ["C", 0.6667, 1.0, 0.0684], ["C", 0.8333, 0.3333, 0.0684], ["C", 0.0, 0.6667, 0.0684], ["C", 0.0, 0.1667, 0.0684], ["Si", 0.1667, 0.5, 0.1096], ["Si", 0.3333, 0.8333, 0.1096], ["Si", 0.1667, 1.0, 0.1096], ["Si", 0.3333, 0.3333, 0.1096], ["Si", 0.5, 0.6667, 0.1096], ["Si", 0.5, 0.1667, 0.1096], ["Si", 0.6667, 0.5, 0.1096], ["Si", 0.8333, 0.8333, 0.1096], ["Si", 0.6667, 1.0, 0.1096], ["Si", 0.8333, 0.3333, 0.1096], ["Si", 0.0, 0.6667, 0.1096], ["Si", 0.0, 0.1667, 0.1096], ["C", 0.1667, 0.6667, 0.1233], ["C", 0.3333, 0.0, 0.1233], ["C", 0.1667, 0.1667, 0.1233], ["C", 0.3333, 0.5, 0.1233], ["C", 0.5, 0.8333, 0.1233], ["C", 0.5, 0.3333, 0.1233], ["C", 0.6667, 0.6667, 0.1233], ["C", 0.8333, 0.0, 0.1233], ["C", 0.6667, 0.1667, 0.1233], ["C", 0.8333, 0.5, 0.1233], ["C", 0.0, 0.8333, 0.1233], ["C", 0.0, 0.3333, 0.1233], ["Si", 0.1667, 0.6667, 0.1643], ["Si", 0.3333, 0.0, 0.1643], ["Si", 0.1667, 0.1667, 0.1643], ["Si", 0.3333, 0.5, 0.1643], ["Si", 0.5, 0.8333, 0.1643], ["Si", 0.5, 0.3333, 0.1643], ["Si", 0.6667, 0.6667, 0.1643], ["Si", 0.8333, 0.0, 0.1643], ["Si", 0.6667, 0.1667, 0.1643], ["Si", 0.8333, 0.5, 0.1643], ["Si", 0.0, 0.8333, 0.1643], ["Si", 0.0, 0.3333, 0.1643], ["C", 1.0, 0.5, 0.1779], ["C", 0.1667, 0.8333, 0.1779], ["C", 0.0, 0.0, 0.1779], ["C", 0.1667, 0.3333, 0.1779], ["C", 0.3333, 0.6667, 0.1779], ["C", 0.3333, 0.1667, 0.1779], ["C", 0.5, 0.5, 0.1779], ["C", 0.6667, 0.8333, 0.1779], ["C", 0.5, 1.0, 0.1779], ["C", 0.6667, 0.3333, 0.1779], ["C", 0.8333, 0.6667, 0.1779], ["C", 0.8333, 0.1667, 0.1779], ["Si", 1.0, 0.5, 0.2191], ["Si", 0.1667, 0.8333, 0.2191], ["Si", 0.0, 0.0, 0.2191], ["Si", 0.1667, 0.3333, 0.2191], ["Si", 0.3333, 0.6667, 0.2191], ["Si", 0.3333, 0.1667, 0.2191], ["Si", 0.5, 0.5, 0.2191], ["Si", 0.6667, 0.8333, 0.2191], ["Si", 0.5, 1.0, 0.2191], ["Si", 0.6667, 0.3333, 0.2191], ["Si", 0.8333, 0.6667, 0.2191], ["Si", 0.8333, 0.1667, 0.2191], ["C", 0.1667, 0.6667, 0.2328], ["C", 0.3333, 0.0, 0.2328], ["C", 0.1667, 0.1667, 0.2328], ["C", 0.3333, 0.5, 0.2328], ["C", 0.5, 0.8333, 0.2328], ["C", 0.5, 0.3333, 0.2328], ["C", 0.6667, 0.6667, 0.2328], ["C", 0.8333, 0.0, 0.2328], ["C", 0.6667, 0.1667, 0.2328], ["C", 0.8333, 0.5, 0.2328], ["C", 0.0, 0.8333, 0.2328], ["C", 0.0, 0.3333, 0.2328], ["H", 0.1667, 0.6667, 0.2561], ["H", 0.3333, 0.0, 0.2561], ["H", 0.1667, 0.1667, 0.2561], ["H", 0.3333, 0.5, 0.2561], ["H", 0.5, 0.8333, 0.2561], ["H", 0.5, 0.3333, 0.2561], ["H", 0.6667, 0.6667, 0.2561], ["H", 0.8333, 0.0, 0.2561], ["H", 0.6667, 0.1667, 0.2561], ["H", 0.8333, 0.5, 0.2561], ["H", 0.0, 0.8333, 0.2561], ["H", 0.0, 0.3333, 0.2561], ["O", 0.8379, 0.1708, 0.6324], ["N", 0.735, 0.3013, 0.7183], ["O", 0.3767, 0.4589, 0.6829], ["O", 0.0189, 0.4997, 0.6332], ["O", 0.1509, 0.919, 0.7399], ["N", 0.1705, 0.3243, 0.9637], ["Y", 0.2389, 0.6291, 0.7305], ["Ga", 0.2996, 0.1222, 0.8838], ["N", 0.5867, 0.7606, 0.7824], ["Y", 0.3511, 0.8561, 0.6572], ["O", 0.6157, 0.7322, 0.7154], ["N", 0.8334, 0.6748, 0.9594], ["Ga", 0.3153, 0.8207, 0.9472], ["O", 0.6693, 0.4935, 0.6848], ["N", 0.3381, 0.6613, 0.9607], ["N", 0.35, 0.5076, 0.7511], ["O", 0.4104, 0.3064, 0.8002], ["Ga", 0.3323, 0.4423, 0.8876], ["O", 0.8314, 0.3809, 0.7817], ["Y", 0.6979, 0.0808, 0.8418], ["Y", 0.0679, 0.158, 0.8326], ["O", 0.6201, 0.252, 0.8371], ["O", 0.4977, 0.496, 0.6321], ["Ga", 0.1731, 0.4873, 0.948], ["Y", 0.6568, 0.3997, 0.8763], ["Y", 0.333, 0.6712, 0.798], ["O", 0.8084, 0.4114, 0.9109], ["Y", 0.01, 0.4612, 0.8153], ["N", 0.8144, 0.6781, 0.635], ["N", 0.2342, 0.4263, 0.8141], ["Ga", 0.9328, 0.4146, 0.7103], ["O", 0.4916, 0.9297, 0.8153], ["O", 0.1516, 0.3125, 0.6319], ["Y", 0.0486, 0.7912, 0.8419], ["O", 0.8985, 0.6096, 0.8133], ["O", 0.3898, 0.8437, 0.7548], ["O", 0.3335, 0.162, 0.6298], ["O", 0.3427, 0.6801, 0.6303], ["O", 0.7861, 0.0624, 0.6902], ["Y", 0.8659, 0.5461, 0.6568], ["Y", 0.3567, 0.8074, 0.8718], ["Ga", 0.5602, 0.9276, 0.7758], ["O", 0.2882, 0.975, 0.8587], ["Y", 0.9773, 0.1336, 0.6628], ["O", 0.3196, 0.1537, 0.9668], ["Y", 0.5197, 0.6502, 0.9338], ["O", 0.4375, 0.6465, 0.8811], ["Ga", 0.7712, 0.8492, 0.7987], ["O", 0.489, 0.2089, 0.8985], ["N", 0.827, 0.932, 0.8351], ["O", 0.5008, 0.4936, 0.9655], ["O", 0.9255, 0.2487, 0.837], ["O", 0.5886, 0.5185, 0.8414], ["Ga", 0.8332, 0.3422, 0.9464], ["Y", 0.7071, 0.7471, 0.8693], ["O", 0.7414, 0.0641, 0.7621], ["Y", 0.6537, 0.0057, 0.929], ["Ga", 0.7267, 0.2294, 0.7563], ["O", 0.1921, 0.1353, 0.6799], ["Ga", 0.167, 0.0119, 0.6482], ["N", 0.6817, 0.5355, 0.7566], ["Y", 0.6359, 0.6773, 0.6644], ["O", 0.4406, 0.275, 0.7193], ["N", 0.1607, 0.8417, 0.6363], ["O", 0.5136, 0.4737, 0.9058], ["N", 0.2778, 0.2748, 0.8631], ["Ga", 0.1712, 0.9958, 0.9464], ["O", 0.1735, 0.4142, 0.9093], ["Y", 0.4524, 0.32, 0.664], ["O", 0.895, 0.8633, 0.7673], ["Y", 0.6583, 0.4235, 0.8008], ["O", 0.1434, 0.1876, 0.7605], ["N", 0.8344, 0.1698, 0.9571], ["O", 0.5338, 0.1468, 0.7717], ["Y", 0.3913, 0.0848, 0.8151], ["N", 0.1526, 0.0639, 0.9113], ["O", 0.9985, 0.0003, 0.9644], ["Ga", 0.3891, 0.4068, 0.8327], ["N", 0.996, 0.624, 0.7155], ["O", 0.0059, 0.0052, 0.6304], ["O", 0.6583, 0.8353, 0.633], ["O", 0.6698, 0.3307, 0.6353], ["N", 0.1538, 0.8282, 0.9622], ["Y", 0.6717, 0.1487, 0.6646], ["N", 0.488, 0.9884, 0.9595], ["Ga", 0.8266, 0.8345, 0.946], ["Y", 0.0439, 0.1854, 0.9299], ["O", 0.8734, 0.6781, 0.8775], ["O", 0.6629, 0.8344, 0.9657], ["O", 0.2995, 0.6962, 0.6888], ["Y", 0.9374, 0.645, 0.7647], ["O", 0.4557, 0.048, 0.6869], ["Y", 0.9776, 0.6538, 0.9256], ["N", 0.739, 0.8516, 0.9126], ["O", 0.6714, 0.3329, 0.9654], ["O", 0.5875, 0.9796, 0.8809], ["O", 0.9236, 0.8873, 0.6957], ["N", 0.1446, 0.9933, 0.81], ["Y", 0.3963, 0.0546, 0.7303], ["O", 0.124, 0.5986, 0.776], ["N", 0.0779, 0.3775, 0.7015], ["O", 0.2275, 0.758, 0.91], ["N", 0.0065, 0.5039, 0.9599], ["Ga", 0.2818, 0.3606, 0.779], ["Y", 0.2192, 0.502, 0.6598], ["Ga", 0.0948, 0.0003, 0.7717], ["O", 0.5224, 0.0143, 0.6303], ["Ga", 0.6416, 0.4194, 0.7225], ["O", 0.1866, 0.6808, 0.8366], ["Y", 0.7897, 0.935, 0.7256], ["Ga", 0.56, 0.6234, 0.7502], ["Y", 0.4915, 0.3103, 0.94], ["Y", 0.247, 0.3095, 0.7161], ["Ga", 0.0241, 0.808, 0.7086]]}, "definitions": "The barrier for holes is the channel's valence edge less the insulator's, and that for electrons is the insulator's conduction edge less the channel's. By our own rule, the glass's valence edge passes over one filled level for every 20 anions, which in oxides usually puts it 0.2 to 0.7 eV under the highest, and with nitrogen can put it further. Its conduction edge passes over up to as many empty levels that are spread over fewer than ten atoms.", "run_times": ["r²SCAN and HSE06 on the channel's crystal (8 atoms): 8 s on 16 vCPUs (Intel Xeon).", "melt, quench and vibrations of the glass with PET-MAD, 6 runs (115 atoms): 1,914 to 2,595 s each on 4 vCPUs (AMD EPYC).", "r²SCAN relaxation of the glass in the DFT code, 6 runs (115 atoms): 233 to 635 s each on 16 vCPUs (Intel Xeon).", "levels of the glass in the DFT code, once with HSE06 and twice with dielectric-dependent PBE0, 6 runs (115 atoms): 401 to 928 s each on 16 vCPUs (Intel Xeon).", "melt and quench of the insulator on the channel with PET-MAD, 10 runs (282 atoms): 1,161 to 1,772 s each on 16 vCPUs (AMD EPYC).", "r²SCAN relaxation of the stack in the DFT code, 10 runs (378 atoms): 266 to 667 s each on 16 vCPUs (Intel Xeon)."]}